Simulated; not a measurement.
{"formula": "CaLaNi2Ge4", "space_group": "Amm2", "property": "electric field gradients and quadrupole couplings", "method": {"name": "r²SCAN", "program": "our DFT code", "known_error": "In our tests on 74 crystals, 83 quadrupole couplings of various elements lay typically 10% from the measured ones, and within 25% four times in five, though small ones can be far off."}, "notes": ["The gradients are for atoms at rest. Vzz is the tensor's principal value of largest size. A coupling is the size of eQVzz/h, for the isotope's tabulated quadrupole moment Q (Stone, IAEA, INDC(NDS)-0833, 2021). A site's number counts its element's sites in the structure's order."], "caution": "Some of these results are doubtful; see the notes after them.", "values": {"sites": {"Ca": {"Vzz_1e21_V_per_m2": 0.77, "asymmetry": 0.67, "isotope": "43Ca", "quadrupole_coupling_size_MHz": 0.759, "highest_NQR_line_MHz": 0.155}, "La": {"Vzz_1e21_V_per_m2": 4.69, "asymmetry": 0.95, "Vzz_axis": "along c (towards a neighbouring Ni)", "isotope": "139La", "quadrupole_coupling_size_MHz": 23.3, "highest_NQR_line_MHz": 4.52}, "Ni1": {"Vzz_1e21_V_per_m2": 2.5, "asymmetry": 0.67, "isotope": "61Ni", "quadrupole_coupling_size_MHz": 9.81, "highest_NQR_line_MHz": 5.26}, "Ni2": {"Vzz_1e21_V_per_m2": -2.38, "asymmetry": 0.89, "isotope": "61Ni", "quadrupole_coupling_size_MHz": 9.33, "highest_NQR_line_MHz": 5.24}, "Ge1": {"Vzz_1e21_V_per_m2": -9.84, "asymmetry": 0.76, "isotope": "73Ge", "quadrupole_coupling_size_MHz": 46.7, "highest_NQR_line_MHz": 7.4}, "Ge2": {"Vzz_1e21_V_per_m2": 6.77, "asymmetry": 0.39, "isotope": "73Ge", "quadrupole_coupling_size_MHz": 32.1, "highest_NQR_line_MHz": 5.29}, "Ge3": {"Vzz_1e21_V_per_m2": 8.07, "asymmetry": 0.16, "isotope": "73Ge", "quadrupole_coupling_size_MHz": 38.3, "highest_NQR_line_MHz": 6.36}, "Ge4": {"Vzz_1e21_V_per_m2": -9.64, "asymmetry": 0.09, "isotope": "73Ge", "quadrupole_coupling_size_MHz": 45.7, "highest_NQR_line_MHz": 7.61}}}, "structure": {"cell": {"a": 4.161, "b": 4.27, "c": 16.942}, "sites": [["Ca", "2a", 0, 0, 0], ["La", "2b", 0.5, 0, 0.2173], ["Ni", "2a", 0, 0, 0.7879], ["Ni", "2b", 0.5, 0, 0.4258], ["Ge", "2a", 0, 0, 0.3598], ["Ge", "2a", 0, 0, 0.6489], ["Ge", "2b", 0.5, 0, 0.5628], ["Ge", "2b", 0.5, 0, 0.8592]], "relaxed_in": "r²SCAN", "starting_structure": "a calculated one from the Open Quantum Materials Database"}, "ground_state": {"method": "r²SCAN", "program": "our DFT code", "energy_above_hull_meV_per_atom": 5, "magnetic_order": "none"}, "notes_on_the_results": {"notes": ["The gradient at Ni1 and Ni2 is less sure than the known error says. In our repeats of gradients over 0.3 × 10²¹ V/m² that passed our other checks, our DFT code's and VASP's sizes differed by over a quarter at 17 of 48 sites of Ni and 12 of 44 of Ir, against 4% of all others.", "At Ca, Ni1, Ni2, Ge1, Ge2, Ge3 and Ge4, a coarser mesh of k-points may change the gradient by up to a quarter, or by 0.04 × 10²¹ V/m² where it is small.", "Where the asymmetry is near 1, Vzz's sign and axis say little."]}, "run_times": {"this_property": ["Our DFT code, r²SCAN single point with electric field gradients, 2 runs (8 atoms): 20 s (1,200 k-points) and 43 s (2,700 k-points) on 16 vCPUs (AMD EPYC)."]}}